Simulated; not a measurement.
{"formula": "Sc3Cu8Zn", "space_group": "R3m", "property": "electric field gradients and quadrupole couplings", "method": {"name": "r²SCAN", "program": "dft", "known_error": "In our tests on 74 crystals, 83 quadrupole couplings of various elements lay typically 10% from the measured ones, and within 25% four times in five, though small ones can be far off."}, "notes": ["The gradients are for atoms at rest. Vzz is the tensor's principal value of largest size. A coupling is the size of eQVzz/h, for the isotope's tabulated quadrupole moment Q (Stone, IAEA, INDC(NDS)-0833, 2021). A site's number counts its element's sites in the structure's order."], "caution": "Some of these results are doubtful; see the notes after them.", "values": {"sites": {"Sc1": {"Vzz_1e21_V_per_m2": -0.25, "asymmetry": 0.0, "isotope": "45Sc", "quadrupole_coupling_size_MHz": 1.3, "highest_NQR_line_MHz": 0.28}, "Sc2": {"Vzz_1e21_V_per_m2": -0.83, "asymmetry": 0.0, "isotope": "45Sc", "quadrupole_coupling_size_MHz": 4.42, "highest_NQR_line_MHz": 0.946}, "Sc3": {"Vzz_1e21_V_per_m2": 0.39, "asymmetry": 0.0, "isotope": "45Sc", "quadrupole_coupling_size_MHz": 2.08, "highest_NQR_line_MHz": 0.446}, "Cu1": {"Vzz_1e21_V_per_m2": -4.49, "asymmetry": 0.0, "Vzz_axis": "along c", "isotope": "63Cu", "quadrupole_coupling_size_MHz": 23.9, "highest_NQR_line_MHz": 11.9}, "Cu2": {"Vzz_1e21_V_per_m2": -3.81, "asymmetry": 0.0, "Vzz_axis": "along c", "isotope": "63Cu", "quadrupole_coupling_size_MHz": 20.3, "highest_NQR_line_MHz": 10.1}, "Cu3": {"Vzz_1e21_V_per_m2": -3.22, "asymmetry": 0.24, "Vzz_axis": "at 37° to its shortest bond (to Cu)", "isotope": "63Cu", "quadrupole_coupling_size_MHz": 17.1, "highest_NQR_line_MHz": 8.65}, "Cu4": {"Vzz_1e21_V_per_m2": -4.87, "asymmetry": 0.18, "Vzz_axis": "at 35° to its shortest bond (to Cu)", "isotope": "63Cu", "quadrupole_coupling_size_MHz": 25.9, "highest_NQR_line_MHz": 13.0}, "Zn": {"Vzz_1e21_V_per_m2": 0.32, "asymmetry": 0.0, "isotope": "67Zn", "quadrupole_coupling_size_MHz": 0.947, "highest_NQR_line_MHz": 0.284}}}, "structure": {"cell": {"a": 4.919, "c": 24.36}, "sites": [["Sc", "3a", 0, 0, 0], ["Sc", "3a", 0, 0, 0.1265], ["Sc", "3a", 0, 0, 0.5137], ["Cu", "3a", 0, 0, 0.3179], ["Cu", "3a", 0, 0, 0.8191], ["Cu", "9b", 0.1668, 0.8332, 0.4013], ["Cu", "9b", 0.1686, 0.8314, 0.9021], ["Zn", "3a", 0, 0, 0.6351]], "relaxed_in": "r²SCAN", "starting_structure": "a calculated one from the Alexandria database"}, "ground_state": {"method": "r²SCAN", "program": "dft", "energy_above_hull_meV_per_atom": 31, "magnetic_order": "none"}, "notes_on_the_results": {"notes": ["By Löwdin's projections, Cu1's d orbitals hold 9.75 electrons, and dxy + dx²−y² − (dxz + dyz)/2 − dz² is −0.01, with z along the axis of Vzz; Cu2's d orbitals hold 9.72 electrons, and dxy + dx²−y² − (dxz + dyz)/2 − dz² is −0.02, with z along the axis of Vzz; Cu4's d orbitals hold 9.74 electrons, and dxy + dx²−y² − (dxz + dyz)/2 − dz² is −0.01, with z along the axis of Vzz. These counts move charge from anions to cations, so they compare only between sites with like neighbours, and to about 0.03 electron. A positive imbalance makes Vzz more positive, but uneven p orbitals, which aren't counted, often outweigh it.", "At Sc1, Sc2, Sc3 and Zn, a coarser mesh of k-points may change the gradient by up to a quarter, or by 0.04 × 10²¹ V/m² where it is small."]}, "run_times": {"this_property": ["r²SCAN single point with electric field gradients (12 atoms, 1,323 k-points): 61 s on 16 vCPUs (Intel Xeon).", "r²SCAN single point with electric field gradients (12 atoms, 500 k-points): 42 s on 4 vCPUs (AMD EPYC).", "r²SCAN single point (12 atoms, 500 k-points): 57 s on 4 vCPUs (AMD EPYC).", "Together these used 23 vCPU-minutes."]}}